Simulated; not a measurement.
{"formula": "Au5Cd8", "space_group": "I-43m", "property": "plasma frequency and Fermi velocity", "method": {"name": "r²SCAN", "program": "The DFT code and BoltzTraP2 26.3.1", "known_error": "In our tests on 28 metals, its plasma frequencies missed the measured ones by 13% in the median and were mostly too high, most of all in the magnets Fe and FeSn, at 1.7 and 2.6 times the measured."}, "notes": ["BoltzTraP2 interpolated the bands from 120 irreducible k-points. The sums over the Fermi surface are at 300 K, without spin–orbit coupling. The plasma frequency is Drude's, unscreened. All electrons are taken to have one mean free path λ, which isn't calculated. Correlations that make electrons heavier are left out."], "structure": {"cell": {"a": 10.001}, "sites": [["Au", "8c", 0.1763, 0.1763, 0.1763], ["Au", "12e", 0.3586, 0, 0], ["Cd", "8c", 0.3914, 0.3914, 0.3914], ["Cd", "24g", 0.1868, 0.1868, 0.4642]], "relaxed_in": "r²SCAN", "starting_structure": "a calculated one from the Materials Project"}, "values": {"plasma_frequency_eV": 5.26, "rms_fermi_velocity_1e5_m_per_s": 11.3, "resistivity_times_mean_free_path_1e-16_ohm_m2": 20.8}, "ground_state": {"method": "r²SCAN", "program": "dft", "energy_above_hull_meV_per_atom": 48, "magnetic_order": "none"}, "notes_on_the_results": {"notes": ["On their own k-mesh, these sums have 0.16 states per eV and atom at the Fermi level."]}, "run_times": {"this_property": ["r²SCAN single point with band energies, 7 runs (26 atoms, 5×5×5 k-mesh): from 19 s (bands at 16 k-points) to 5.6 min (bands at 320 k-points) on 16 vCPUs (Intel Xeon), summing to 18 min.", "BoltzTraP2, band interpolation and Boltzmann transport, 4 runs (26 atoms): from 7 s (6 bands, 16 irreducible k-points) to 17 s (7 bands, 120 irreducible k-points) on 4 vCPUs (AMD EPYC), summing to 43 s.", "Together these used 4.9 vCPU-hours."]}}